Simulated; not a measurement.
{"step": "CF2O* → CF2* + O*", "face": "W(110)", "about": "Part of a network of reactions for the thermal atomic layer deposition of W on itself. The slab was cut from the crystal at rev-vdW-DF2's lattice (a = 3.172 Å), and is 6.7 Å thick, with its lowest 50% of atoms held. In rev-vdW-DF2's tests of this slab with Cl, CO and an adatom, a finer k-mesh than the energies' moved an energy of adsorption by up to 0.04 eV (2.1%), a wider cell (where the site was the same) by 0.010 eV (0.5%), and more held layers by 0.02 eV (0.8%), where the percentages are of those energies' mean size.", "method": "Plane-wave PAW DFT in our DFT code. rev-vdW-DF2 made the structures and vibrations, from starts that learned potentials proposed, and r²SCAN+rVV10, optB88-vdW and RPBE are single points on those structures. optB88-vdW is close kin to rev-vdW-DF2, so their agreement shows little, and RPBE has no dispersion, so it binds large fragments too weakly. A star marks what is adsorbed. Each fragment is alone in its cell on a clean face, where a film that grows is crowded and rough. Energies are electronic, with no zero-point energy unless they say so. The slab is W64, with its lowest 32 atoms held, in a cell of 1.14 nm² by 22.5 Å, with a dipole correction. Its k-mesh is 3×3 for structures and 3×3 for energies, which are extrapolated from a Gaussian smearing of 0.2 eV. Each energy had a search for lower electronic states. rev-vdW-DF2's also tested for a magnet, and the other methods have spin only where it found one. Wavenumbers are with the slab held still, so by the reduced mass the stretch of a bond to one of its atoms is too low, by up to about half where that atom is much the lighter. Reactants and products are each at their lowest found, and apart, from runs that aren't among those timed here. Free molecules and solids were relaxed in rev-vdW-DF2 too, in cells and meshes of their own, and each method has one cutoff for them and the slab. Atoms count as bonded within 1.22 times the sum of their covalent radii plus 0.1 Å, and hollows of different stacking aren't told apart.", "search": "The learned potential PET-MAD began 18 scans and 40 guesses with the bonds half made, and refined the lowest, which it also tried at 24 other places. Another learned potential climbed from 32 copies of the lowest tops. DFT tried 2 of the lowest paths, and a lower one may exist. Moves between sites and conformers are taken to be faster than the step. One calculator jumped between all these structures, which is the likely cause of any warning on its trajectory's energy.", "known_errors": ["Against 15 barriers of small molecules on Ru, Rh, Ir and NiAl, derived from measurements (three are those of functionals that match molecular beams, one of them RPBE), the mean absolute error was 0.41 eV (46% of the mean size) in rev-vdW-DF2, 0.50 (55%) in r²SCAN+rVV10, 0.35 (39%) in optB88-vdW and 0.16 (18%) in RPBE. On average rev-vdW-DF2 put the 7 from the gas 0.56 eV (77%) too low, the 5 splittings on the surface 0.29 eV (31%) too low and the 3 recombinations 0.28 eV (22%) too high. In rev-vdW-DF2, 29 differences between them of over 0.2 eV (0.87 on average) were 58% off, and 86% had the right sign. So rev-vdW-DF2 missed our pass mark (0.2 eV and 25%, with differences under 50% off and 85% right in sign). RPBE met it. Trends between faces are barely tested. No measured case had a halogen, a precursor or a large ligand, or was on Mo or a silicide.", "A random 162 steps were searched again on PET-MAD alone, about three times as hard and from another seed. In rev-vdW-DF2 its top was over 0.1 eV lower (about 14% of a typical barrier) in 24, and that much higher in 11. Only 10 of the lower ones were converged saddles that lead to the products, and those were at most 0.5 eV lower.", "As a test of the program alone, VASP made r²SCAN+rVV10 single points on the same structures for 1099 steps of smaller fragments without spin. Its barriers differed from our DFT code's by a mean 0.004 eV (0.6% of their mean size), and by at most 0.03."], "outcome": "The top is a saddle that was converged on DFT's forces, with a negative curvature along its mode. DFT relaxations from its two sides gave the structures before and after it. Those could stop at 0.05 eV/Å, so either may be a shelf and no true minimum.", "top_above_the_reactants_eV": {"rev-vdW-DF2": 0.03, "r²SCAN+rVV10": 0.04, "optB88-vdW": 0.03, "RPBE": 0.03, "range": "0.01 eV, of values near zero (0.01 eV without RPBE)"}, "top_above_the_free_molecule_eV": {"rev-vdW-DF2": -1.28, "r²SCAN+rVV10": -1.57, "optB88-vdW": -1.32, "RPBE": -0.36, "range": "1.21 eV, 107% of their mean size (0.29 eV without RPBE)", "signs": "agree"}, "reaction_energy_eV": {"rev-vdW-DF2": -1.19, "r²SCAN+rVV10": -1.3, "optB88-vdW": -1.18, "RPBE": -1.12, "range": "0.18 eV, 15% of their mean size (0.12 eV without RPBE)", "signs": "agree"}, "rates": {"about": "By transition-state theory, at kT/h over the highest in free energy of the top and the two sides, with no tunnelling, diffusion or count of equivalent paths. Where two fragments meet, a constant is per site, and is to be multiplied by both coverages. The adsorbate's atoms vibrate harmonically on a rigid slab, with imaginary modes and those under 50 cm⁻¹ raised to that, which understates the entropy of what is loosely bound.", "°C": [200, 300, 400], "forward": {"rev-vdW-DF2_zero_point_change_to_the_top_eV": -0.02, "rev-vdW-DF2_prefactor_over_the_top_at_300_°C_per_s": "6.1e+12", "log10_rate_constant_per_s": {"rev-vdW-DF2": [12.7, 12.7, 12.8], "r²SCAN+rVV10": [12.5, 12.6, 12.7], "optB88-vdW": [12.7, 12.8, 12.8], "RPBE": [12.7, 12.7, 12.8], "range": [0.2, 0.2, 0.1], "range_without_RPBE": [0.2, 0.2, 0.1]}}, "backward": {"rev-vdW-DF2_zero_point_change_to_the_top_eV": 0.02, "rev-vdW-DF2_prefactor_over_the_top_at_300_°C_per_s": "2.4e+12", "log10_rate_constant_per_s": {"rev-vdW-DF2": [-0.9, 1.4, 3.1], "r²SCAN+rVV10": [-2.1, 0.4, 2.2], "optB88-vdW": [-0.7, 1.6, 3.2], "RPBE": [-0.1, 2.1, 3.6], "range": [2.0, 1.7, 1.4], "range_without_RPBE": [1.4, 1.2, 1.0]}}, "from_the_gas": {"about": "Of an ideal gas that is trapped at every collision, and then either leaves or takes this step, on 15 sites a nm².", "collisions_per_site_and_s_at_10_Pa": [9900.0, 9000.0, 8300.0], "log10_chance_per_collision": {"rev-vdW-DF2": [0.0, 0.0, 0.0], "r²SCAN+rVV10": [0.0, 0.0, 0.0], "optB88-vdW": [0.0, 0.0, 0.0], "RPBE": [-0.3, -0.7, -1.1], "range": [0.3, 0.7, 1.1], "range_without_RPBE": [0.0, 0.0, 0.0]}}}, "in_rev-vdW-DF2": {"apart": {"CF2O*": "O to 3 W; C to 1 W", "CF2*": "F to 1 W (×2); C to 3 W", "O*": "O to 3 W"}, "along_the_path": {"before": {"eV_against_the_top_on_the_structures_mesh": -0.03, "parting_O1–C2_Å": 1.5, "bonded": "O to 3 W; C to 1 W"}, "top": {"eV_against_the_top_on_the_structures_mesh": 0.0, "parting_O1–C2_Å": 1.69, "bonded": "O to 3 W; C to 1 W"}, "after": {"eV_against_the_top_on_the_structures_mesh": -1.17, "parting_O1–C2_Å": 3.18, "bonded": "O to 3 W; C to 1 W"}}, "at_the_top": {"bonds_to_the_slab_Å": {"O1–W(s)": [2.16, 2.16, 2.22], "C2–W(s)": [2.24]}, "own_bonds_Å": {"O1–C2": 1.69, "C2–F3": 1.36, "C2–F4": 1.36}, "bader_charge_e": -1.26, "bader_charges_e": {"O1": -1.05, "C2": 1.08, "F3": -0.64, "F4": -0.64}, "work_function_eV": {"clean": 5.02, "with_it": 5.13}, "d_band_centre_of_the_bonded_atoms_when_clean_eV": 0.0, "largest_move_of_a_slab_atom_Å": 0.14, "wavenumbers_cm-1": "359i 56 132 163 205 245 326 379 551 640 965 1012", "structure_Å": "O1 0.00 0.00 1.34; C2 -1.27 0.90 2.00; F3 -1.84 -0.01 2.83; F4 -0.61 1.74 2.83; W(s) -1.34 -1.05 0.01; W(s) 1.47 -1.04 0.04; W(s) 0.54 1.62 0.01; W(s) -2.27 1.61 0.13"}}, "notes": ["No barrier was sought between the gas and its adsorbed state."], "run_times": ["a search for a fragment's poses with the learned potential PET-MAD (68 atoms): 442 s on 16 vCPUs (AMD EPYC).", "a search for a step's saddles with the learned potential PET-MAD (68 atoms): 995 s on 16 vCPUs (Intel Xeon).", "rev-vdW-DF2 search for a saddle and its ends in our DFT code, with the learned potential PET-MAD choosing the steps, 2 runs (68 atoms): 811 to 1,052 s each on 16 vCPUs (AMD EPYC).", "rev-vdW-DF2 relaxation of a slab in our DFT code (64 atoms): 78 s on 16 vCPUs (Intel Xeon).", "rev-vdW-DF2 single point on a slab in our DFT code, with a search for lower electronic states, 3 runs (64 to 68 atoms): 35 to 337 s each on 16 vCPUs (AMD EPYC).", "r²SCAN+rVV10 single point on a slab in our DFT code, with a search for lower electronic states, 2 runs (64 to 68 atoms): 196 to 339 s each on 16 vCPUs (Intel Xeon).", "optB88-vdW single point on a slab in our DFT code, with a search for lower electronic states, 2 runs (64 to 68 atoms): 75 to 173 s each on 16 vCPUs (AMD EPYC, Intel Xeon).", "RPBE single point on a slab in our DFT code, with a search for lower electronic states, 2 runs (64 to 68 atoms): 36 to 88 s each on 16 vCPUs (AMD EPYC, Intel Xeon).", "searches for saddles and their ends with a learned potential, and not DFT (68 atoms): 24 s on one shared H100.", "rev-vdW-DF2 force constants of an adsorbate by finite differences in our DFT code (68 atoms): 590 s on 16 vCPUs (AMD EPYC)."]}